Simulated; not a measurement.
{"formula": "La2NpPuN6", "space_group": "P2_1/c", "property": "band gap", "method": {"name": "HSE06, without phonons or spin–orbit coupling", "program": "dft", "known_error": "We have no test on such magnets, and in our tests on four magnetic dioxides of actinides HSE06 missed the measured gap by 0.3 eV on average."}, "notes": ["HSE06 with spin–orbit coupling isn't set up here for magnets.", "The remaining notes are on the crystal's structure and ground state.", "A partly filled 5f shell has several states in r²SCAN, and a calculation can end in one that is up to 0.1 eV per atom above the lowest, with another gap and another ranking of the magnetic orders.", "The ground state's moments on neptunium and plutonium are the spins alone, without the orbital moments that spin–orbit coupling brings. The real moments on neptunium and plutonium, and their order, may be quite different, or they may vanish.", "r²SCAN puts the filled 5f levels of neptunium and plutonium too high and the empty ones too low, so the real gap may be much wider than r²SCAN's.", "The ground state's two gaps alone don't show whether spin–orbit coupling has inverted the bands.", "r²SCAN can choose the wrong magnetic order, or give one to a crystal that really has none."], "caution": "The crystal's structure or ground state is in some doubt; see the notes after the results.", "values": {"band_gap_eV": 2.01, "gap_type": "direct", "valence_top_at": "Γ", "conduction_bottom_at": "Γ", "least_direct_gap_eV": 2.01, "band_gap_with_spin_orbit_eV": null}, "structure": {"cell": {"a": 5.876, "b": 6.05, "c": 10.206, "beta": 123.99}, "sites": [["La", "4e", 0.2612, 0.0462, 0.7556], ["Np", "2a", 0, 0, 0], ["Pu", "2d", 0.5, 0, 0.5], ["N", "4e", 0.1407, 0.0263, 0.2338], ["N", "4e", 0.2889, 0.6847, 0.0482], ["N", "4e", 0.3245, 0.1946, 0.0425]], "relaxed_in": "r²SCAN", "starting_structure": "a calculated one from the Alexandria database"}, "ground_state": {"method": "r²SCAN", "program": "dft", "energy_above_hull_meV_per_atom": 13, "band_gap_eV": 0.92, "band_gap_with_spin_orbit_eV": 0.52, "magnetic_order": "antiferromagnetic", "kind_of_order_is_decided_in_this_method": false}, "notes_on_the_results": {"notes": ["Spin–orbit coupling, which is left out, splits the 5f bands of neptunium and plutonium, and may change this gap markedly.", "The remaining notes are on the crystal's structure and ground state.", "The magnetic order is undecided, since the lowest states are too close to rank with confidence.", "The gap depends on the order: in r²SCAN and on the same k-points, another state, with a net moment of 1.0 μB per formula unit, has a gap that is 0.18 eV narrower."]}, "run_times": {"this_property": ["HSE06 single point with band energies, 2 runs (20 atoms, 24 k-points, bands at 7 k-points, spin-polarised): 12 to 16 min each on 16 vCPUs (Intel Xeon).", "PBEsol+U single point, 2 runs (20 atoms, 8 k-points, spin-polarised): 63 to 74 s each on 4 vCPUs (Intel Xeon).", "PBEsol+U search for the lowest filling of the orbitals (20 atoms, 8 k-points, spin-polarised, light settings): 2.6 min on 4 vCPUs (Intel Xeon).", "Together these used 7.9 vCPU-hours."]}}